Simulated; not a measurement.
{"formula": "RhPt8Al2", "space_group": "C2/m", "property": "optical response and colour of a metal", "method": {"name": "r²SCAN", "program": "dft", "known_error": "In our tests on 21 metals, its reflectance near 633 nm missed the measured one by 4 percentage points in the median, but by 19 to 28 in copper, TiN and AuAl₂, and in an earlier test by 38 in VN."}, "notes": ["The spectrum is that of independent particles, without local fields or spin–orbit coupling. The free electrons' damping isn't calculated, but taken as 0.1 eV. The transitions between bands are smeared by 0.1 eV, and their lifetimes, which would smooth peaks and dips, are left out.", "A reflectance is a flat surface's at normal incidence, and the colour is that of its mirror reflection in daylight. They and ε are means over polarisations. The film is free-standing and has that mean ε, and the sunlight is AM1.5G. The sphere is far smaller than the wavelength, and a value for a range is a mean over photon energy.", "The lowest plasmon is taken as the first energy at which ε₁ rises through zero with an ε₂ under 2, or under 5 if that zero is sharp."], "structure": {"cell": {"a": 13.954, "b": 3.929, "c": 6.234, "beta": 107.51}, "sites": [["Rh", "2a", 0, 0, 0], ["Pt", "4i", 0.0995, 0, 0.4602], ["Pt", "4i", 0.1782, 0, 0.9241], ["Pt", "4i", 0.35, 0, 0.7852], ["Pt", "4i", 0.4537, 0, 0.2698], ["Al", "4i", 0.2783, 0, 0.3477]], "relaxed_in": "r²SCAN", "starting_structure": "a calculated one from the Alexandria database"}, "values": {"unscreened_plasma_energy_of_free_electrons_eV": 3.38, "least_unscreened_plasma_energy_over_polarisations_eV": 2.68, "polarisation_of_plasmon_and_onset": "in the direction in which the crystal conducts best", "lowest_plasmon_eV": null, "interband_onset_eV": null, "reflectance_percent": {"450 nm": 62, "550 nm": 66, "633 nm": 69, "650 nm": 70}, "permittivity_at_633_nm": {"ε1": -13, "ε2": 24}, "interband_ε2": {"0.5 eV": 150, "0.75 eV": 95, "1 eV": 72, "1.25 eV": 50, "1.5 eV": 36, "2 eV": 23, "3 eV": 12, "5 eV": 5.7}, "plasmonic_quality_−ε1/ε2_at_633_nm": 0.56, "colour_CIELAB": {"L*": 85, "a*": 0, "b*": 3, "C*": 3}, "sunlight_absorbed_by_an_opaque_piece_percent": 29, "daylight_through_a_10_nm_film_percent": 19, "width_of_hyperbolic_range_eV": 0.0, "absorption_of_a_small_sphere_in_water_um2_per_um3": {"400 to 700 nm": 14, "700 to 1350 nm": 2.8}, "mean_interband_ε2_from_800_to_2500_nm": 75}, "ground_state": {"method": "r²SCAN", "program": "dft", "energy_above_hull_meV_per_atom": 58, "magnetic_order": "none"}, "notes_on_the_results": {"notes": ["The free electrons' plasma energy is 3.38 eV (3.7 at 10° from c, 3.6 along b and 2.7 nearly perpendicular to the bc plane). The plasmon is given for light polarised in the direction in which the crystal conducts best. That polarisation's ε₁ first rises through zero at 5.68 eV, but with an ε₂ of 5.0 that is too damped to count as a plasmon. That polarisation has no plasmon up to 24 eV.", "For light polarised in the direction in which the crystal conducts best, the ε₂ of the transitions between bands is already over 1 at 0.3 eV, the lowest energy that is looked at, so no onset is given.", "At 633 nm, depending on the polarisation, the reflectance runs from 65 to 71%, a contrast of 6 points.", "The absorption of a small sphere of it in water has no strong, clear peak between 0.5 and 5 eV, but rises to 79 μm² per μm³ by 5 eV. The sphere's plasmon needs ε₁ near −3.5 and a small ε₂.", "From 5.32 eV to 5.81 eV, ε₁ is negative for one polarisation and positive for another, and that is the widest of several such stretches. But to count as hyperbolic it has to be larger in size than ε₂ in both, and no such range is 0.05 eV wide. Within that stretch it comes nearest at 5.49 eV, where ε is −0.41 + 5.5i at 3° from a and 0.36 + 5.0i along b."]}, "run_times": {"this_property": ["r²SCAN single point with independent-particle optics (11 atoms, 432 k-points, 181 bands, k·p interpolation between the k-points): 48 s on 16 vCPUs (AMD EPYC)."]}}